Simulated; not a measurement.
{"formula": "InF", "space_group": "P4/nmm", "property": "Seebeck coefficient against doping and temperature", "of": {"carriers": "holes"}, "method": {"name": "Boltzmann equation at a constant relaxation time, on r²SCAN's bands with spin–orbit coupling and without rVV10", "program": "The DFT code and BoltzTraP2 26.3.1", "known_error": "In our tests on six undoped semimetals at 300 K, it had the wrong sign in four, and missed the measured coefficients by 9 to 177 μV/K. In later tests with the DFT code on ScAs and WSi₂, whose bands overlap by over 1 eV, it had the right signs, and missed their small coefficients by up to 7 μV/K. Our only test on a doped crystal whose bands overlap by over 0.1 eV in r²SCAN was Cu₃SbSe₄, which is really a semiconductor, and there it missed measured coefficients by up to 340 μV/K."}, "notes": ["Each mass is that of one parabolic band with as many holes and the same conductivity or Seebeck coefficient. Those are of the holes alone, and count the undoped crystal's own among them.", "The values without an axis are for grains of all orientations side by side.", "While one sign of carrier conducts, the coefficient depends on how the relaxation time changes with energy, and not on its length. The second set of values has scattering in proportion to the density of states, which in doped crystals missed measurements by more, nearly always falling short, and sometimes had the wrong sign. Among undoped semimetals it had the measured sign in CoSi, NbP, NbAs, TaAs and ScAs, but on r²SCAN's bands not in Fe₂VAl.", "Doping only moves the Fermi level in the static crystal's bands, which is crude at 10²¹ per cm³. Phonon drag and polarons are left out, and whether the crystal can be so doped or so heated isn't calculated."], "caution": "Some of these results are doubtful; see the notes after them.", "structure": {"origin_choice": 2, "cell": {"a": 3.889, "c": 4.873}, "sites": [["In", "2c", 0.25, 0.25, 0.2938], ["F", "2a", 0.75, 0.25, 0]], "relaxed_in": "r²SCAN+rVV10", "starting_structure": "a calculated one from the Alexandria database"}, "values": {"net_doping_per_cm3": [1e+18, 1e+19, 1e+20, 1e+21], "seebeck_coefficient_microvolt_per_K": {"300 K": [-7, -7, -7, -3], "600 K": [-14, -14, -14, -4], "900 K": [-21, -21, -20, -5]}, "seebeck_coefficient_with_scattering_by_density_of_states_microvolt_per_K": {"300 K": [-6, -6, -6, -3], "600 K": [-12, -12, -12, -4], "900 K": [-17, -17, -16, -4]}, "seebeck_coefficient_by_axis_microvolt_per_K": {"a": {"300 K": [-11, -11, -11, -7], "600 K": [-21, -21, -21, -12], "900 K": [-31, -31, -30, -15]}, "c": {"300 K": [4, 4, 5, 5], "600 K": [9, 9, 9, 12], "900 K": [13, 13, 13, 17]}}, "conductivity_over_relaxation_time_1e18_per_ohm_m_s": {"300 K": [110, 110, 100, 88], "600 K": [110, 110, 100, 89], "900 K": [110, 110, 110, 91]}, "conductivity_over_relaxation_time_by_axis_1e18_per_ohm_m_s": {"a": {"300 K": [120, 120, 120, 90], "600 K": [120, 120, 120, 91], "900 K": [130, 130, 120, 94]}, "c": {"300 K": [71, 71, 72, 85], "600 K": [72, 72, 73, 85], "900 K": [72, 72, 73, 86]}}, "undoped_seebeck_coefficient_microvolt_per_K": {"300 K": -7, "600 K": -14, "900 K": -21}, "undoped_seebeck_coefficient_with_scattering_by_density_of_states_microvolt_per_K": {"300 K": -6, "600 K": -12, "900 K": -17}, "undoped_seebeck_coefficient_by_axis_microvolt_per_K": {"a": {"300 K": -11, "600 K": -21, "900 K": -31}, "c": {"300 K": 4, "600 K": 9, "900 K": 13}}, "undoped_conductivity_over_relaxation_time_1e18_per_ohm_m_s": {"300 K": 110, "600 K": 110, "900 K": 110}, "undoped_conductivity_over_relaxation_time_by_axis_1e18_per_ohm_m_s": {"a": {"300 K": 120, "600 K": 120, "900 K": 130}, "c": {"300 K": 71, "600 K": 72, "900 K": 72}}, "undoped_carriers_of_each_sign_per_cm3": {"300 K": 6.1e+20, "600 K": 6.2e+20, "900 K": 6.4e+20}, "fermi_level_below_the_valence_band_top_eV": {"300 K": [0.53, 0.54, 0.56, 0.79], "600 K": [0.53, 0.54, 0.56, 0.79], "900 K": [0.53, 0.54, 0.56, 0.79]}, "conductivity_mass_in_electron_masses": {"300 K": [0.49, 0.49, 0.5, 0.53], "600 K": [0.49, 0.5, 0.5, 0.54], "900 K": [0.5, 0.5, 0.5, 0.54]}, "seebeck_mass_in_electron_masses": {"300 K": [0.48, 0.48, 0.49, 0.5], "600 K": [0.49, 0.49, 0.49, 0.53], "900 K": [0.49, 0.49, 0.5, 0.53]}, "overlap_of_these_bands_eV": 1.02}, "ground_state": {"method": "r²SCAN+rVV10", "program": "dft", "energy_above_hull_meV_per_atom": 23, "magnetic_order": "none"}, "notes_on_the_results": {"notes": ["The undoped crystal's own electrons and holes change the coefficient by 10 μV/K or more up to 10²¹ per cm³ at 300 K, up to 10²¹ at 600 K and up to 10²¹ at 900 K, and the second set's often at heavier doping and lower temperature too. Those values, of which some even have their sign reversed, hang on the overlap, and on giving electrons and holes the same relaxation time. r²SCAN can close a real gap. HSE06 gives these bands no gap.", "The bands have an overlap of 1.02 eV, against an overlap of 1.01 eV without spin–orbit coupling. A narrow gap or an overlap can change much with the method, and these results with it.", "Within 0.3 eV of their top, the valence bands have maxima at Γ (one valley).", "BoltzTraP2 interpolated the bands from 737 k-points that symmetry leaves distinct, and misses further points in and around the overlap by about 1 meV.", "If the real crystal has a gap, even HSE06 may leave it too narrow or closed, since the structure was relaxed without one, which can move the bonds that set it.", "The undoped values hang on the overlap, and the coefficient above all on the assumption that electrons and holes have the same relaxation time.", "No doping that was calculated gives the coefficient the carriers' own sign, so they have no power factor."]}, "run_times": {"this_property": ["r²SCAN single point, 2 runs (4 atoms): 5 s (108 k-points) and 13 s (2,880 k-points) on 4 vCPUs (AMD EPYC).", "r²SCAN single point with band energies (4 atoms, 588 k-points, bands at 258 k-points): 12 s on 4 vCPUs (AMD EPYC).", "r²SCAN+SOC single point with band energies, 4 runs (4 atoms, 720 k-points): from 6 s (bands at 60 k-points) to 12 s (bands at 256 k-points) on 16 vCPUs (AMD EPYC), summing to 36 s.", "BoltzTraP2, band interpolation and Boltzmann transport (4 atoms, 3 bands, 737 irreducible k-points): 32 s on 4 vCPUs (AMD EPYC).", "BoltzTraP2, band interpolation and search for valleys (4 atoms, 3 bands, 737 irreducible k-points): 31 s on 4 vCPUs (AMD EPYC).", "Together these used 16 vCPU-minutes."]}}